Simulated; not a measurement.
{"formula": "CeNiGe2", "space_group": "Cmcm", "property": "magnetic ordering temperature, exchange couplings and magnons", "method": {"name": "r²SCAN linear response, with a classical Monte Carlo", "program": "The DFT code and UppASD 6.0.2"}, "notes": ["The spins are turned slightly, with all the electrons free to relax, and the energy is mapped on E = −Σ J e·e over pairs of unit vectors, so a positive J favours parallel spins.", "The response is on a k-mesh of 360 points, with 172 empty bands and a smearing of 0.1 eV.", "The Curie–Weiss temperature is much rougher than an ordering temperature, and can have the wrong sign where couplings compete.", "The remaining notes are on the crystal's structure and ground state.", "r²SCAN leaves the 4f electron of trivalent Ce at the Fermi level, which can make an insulator a metal. A partly filled 4f shell has several states in r²SCAN, and a calculation can end in one that is up to 0.1 eV per atom above the lowest.", "r²SCAN can give a metal moments that are too large, or that the real one lacks, and can choose the wrong order."], "caution": "Some of these results are doubtful; see the notes after them.", "structure": {"cell": {"a": 4.269, "b": 16.62, "c": 4.209}, "sites": [["Ce", "4c", 0, 0.1093, 0.25], ["Ni", "4c", 0, 0.3175, 0.25], ["Ge", "4c", 0, 0.4573, 0.25], ["Ge", "4c", 0, 0.7502, 0.25]], "relaxed_in": "r²SCAN", "starting_structure": "a measured one from the Crystallography Open Database"}, "values": {"neel_temperature_K": null}, "measured": ["The measured magnetic order of its Ce atoms is antiferromagnetic, down to 1.8 K, by magnetisation and heat capacity, on a polycrystal (Singh and Mukherjee, arXiv:1712.06394, 2017).", "The measured Néel temperature of its Ce atoms is about 4.1 K, by magnetic susceptibility, on a polycrystal (Singh and Mukherjee, arXiv:1712.06394, 2017).", "A real order can be non-collinear, or repeat over a longer distance than any of the few arrangements that are calculated."], "ground_state": {"method": "r²SCAN", "program": "dft", "energy_above_hull_meV_per_atom": 0, "magnetic_order": "antiferromagnetic"}, "notes_on_the_results": {"notes": ["Because of the f moments of Ce, none of the figures below is given as a value.", "In this calculation it is a metal. Its spins are Ce 0.91 μB, with what they induce around them. Spin–orbit coupling is left out, and the functional describes the f moments of Ce badly, so what follows may be far from the truth.", "The chief couplings in meV, each with the first atom's number of such neighbours and how their spins lie: Ce–Ce −3.72 (2 at 4.20 Å, opposed), +0.64 (2 at 4.20 Å, half opposed), −1.92 (2 at 4.27 Å, opposed), −0.45 (4 at 5.55 Å, half opposed), −0.40 (4 at 5.99 Å, half opposed), +0.29 (4 at 5.99 Å, parallel), −0.91 (2 at 7.29 Å, half opposed), +0.13 to +0.22 (4 at 8.14 Å, half opposed).", "All of one atom's couplings add up to: Ce +12.9 meV. In such a sum each counts as positive where it favours this order. The model fades them out between 7 and 14 Å, and each sum is of the faded ones, though the chief couplings are given whole. Pairs that the crystal's symmetry relates have different couplings in this order, which no Heisenberg model on a rigid lattice would give. The couplings are therefore averaged, and then add up to: Ce +12.5 meV. In the model, parallel spins lie 13 meV per spin above this order, with the structure held.", "Cooled in UppASD, the model ends in a spiral or canted state, 0.68 meV per spin below this order. That gain is 9.8% of the cooled state's energy. In that state the Ce–Ce pairs at 4.20 Å that are opposed in this order have a mean cosine of −0.50, and the Ce–Ce pairs at 5.55 Å that are parallel in this order have a mean cosine of −0.92. That is for the averaged couplings. With those that were calculated, a small turn lowers this order's energy.", "In a classical Monte Carlo (UppASD) the cooled state orders at 27 K, against 54 K in mean field. That state isn't the collinear order that was calculated. Couplings from small turns may not hold so far from the calculated order, so they suggest only that turning some spins would lower it. In one direction its order has next to no stiffness, since its layers or chains are hardly coupled or since couplings cancel, and a lone layer or chain of such spins never quite orders. So the Monte Carlo's figure is only an estimate: the temperature at which the order spreads across the finite sample that was simulated, or across one of its layers. Whether and where the real crystal orders would depend on its anisotropy and on quantum fluctuations, which are left out. The Curie–Weiss temperature is −53 K."]}, "run_times": {"this_property": ["r²SCAN single point (16 atoms, 50 k-points, spin-polarised, light settings): 45 s on 16 vCPUs (AMD EPYC).", "r²SCAN single point with exchange couplings (16 atoms, 360 k-points, spin-polarised): 91 min on 32 vCPUs (AMD EPYC).", "UppASD, classical Heisenberg Monte Carlo temperature scan with the model's ground state (4 spins and 320 couplings per cell, supercells of some thousands of spins): 2.6 min on 16 vCPUs (AMD EPYC).", "Together these used 50 vCPU-hours."]}}